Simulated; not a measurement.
{"formula": "Co2Ta9S6", "space_group": "P-62m", "property": "optical response and colour of a metal", "method": {"name": "r²SCAN", "program": "dft", "known_error": "In our tests on 21 metals, its reflectance near 633 nm missed the measured one by 4 percentage points in the median, but by 19 to 28 in copper, TiN and AuAl₂, and in an earlier test by 38 in VN."}, "notes": ["The spectrum is that of independent particles, without local fields or spin–orbit coupling. The free electrons' damping isn't calculated, but taken as 0.1 eV. The transitions between bands are smeared by 0.1 eV, and their lifetimes, which would smooth peaks and dips, are left out.", "A reflectance is a flat surface's at normal incidence, and the colour is that of its mirror reflection in daylight. They and ε are means over polarisations. The film is free-standing and has that mean ε, and the sunlight is AM1.5G. The sphere is far smaller than the wavelength, and a value for a range is a mean over photon energy.", "These are the figures of the magnetic order that is given, and can change much with that order. The plasma energy and colour can be far off if the moments are false.", "The lowest plasmon is taken as the first energy at which ε₁ rises through zero with an ε₂ under 2, or under 5 if that zero is sharp. The strongest peak of energy loss can lie far higher. Over 8 eV ε₁ often grazes zero, so the plasmon can be many eV wide, and another zero could have counted. Its energy hasn't been tested against measurement.", "The remaining notes are on the crystal's structure and ground state.", "r²SCAN can give a metal moments that are too large, or that the real one lacks, and can choose the wrong order."], "structure": {"cell": {"a": 10.294, "c": 6.602}, "sites": [["Co", "4h", "1/3", "2/3", 0.2244], ["Ta", "6i", 0.4566, 0, 0.2513], ["Ta", "6j", 0.1927, 0.7387, 0], ["Ta", "6k", 0.2102, 0.7398, 0.5], ["S", "3f", 0.2737, 0, 0], ["S", "3g", 0.2741, 0, 0.5], ["S", "6i", 0.703, 0, 0.2602]], "relaxed_in": "r²SCAN", "starting_structure": "a measured one from the Crystallography Open Database"}, "values": {"unscreened_plasma_energy_of_free_electrons_eV": 1.17, "least_unscreened_plasma_energy_over_polarisations_eV": 0.95, "polarisation_of_plasmon_and_onset": "along c", "lowest_plasmon_eV": 21.44, "interband_onset_eV": null, "reflectance_percent": {"450 nm": 45, "550 nm": 44, "633 nm": 50, "650 nm": 50}, "permittivity_at_633_nm": {"ε1": 6.7, "ε2": 20}, "interband_ε2": {"0.5 eV": 32, "0.75 eV": 22, "1 eV": 21, "1.25 eV": 21, "1.5 eV": 21, "2 eV": 19, "3 eV": 13, "5 eV": 9.7}, "colour_CIELAB": {"L*": 73, "a*": 4, "b*": 0, "C*": 4}, "sunlight_absorbed_by_an_opaque_piece_percent": 52, "daylight_through_a_10_nm_film_percent": 27, "width_of_hyperbolic_range_eV": 0.0, "absorption_of_a_small_sphere_in_water_um2_per_um3": {"400 to 700 nm": 12, "700 to 1350 nm": 4.0}, "mean_interband_ε2_from_800_to_2500_nm": 22}, "ground_state": {"method": "r²SCAN", "program": "dft", "energy_above_hull_meV_per_atom": 0, "magnetic_order": "antiferromagnetic"}, "notes_on_the_results": {"notes": ["The free electrons' plasma energy is 1.17 eV (0.9 across c and 1.5 along c). The plasmon is given for light polarised along c, where the crystal conducts best. That polarisation's ε₁ first rises through zero at 0.36 eV, but with an ε₂ of 61 that is too damped to count as a plasmon. The lowest zero that is sharp, or has little loss, is the plasmon at 21.44 eV.", "For light polarised along c, the ε₂ of the transitions between bands is already over 1 at 0.3 eV, the lowest energy that is looked at, so no onset is given. A clear window, in which it stays under 1 just above the plasmon, is looked for only where the plasmon lies under 5 eV.", "The absorption of a small sphere of it in water has no strong, clear peak between 0.5 and 5 eV, but rises to 45 μm² per μm³ by 5 eV. The sphere's plasmon needs ε₁ near −3.5 and a small ε₂.", "From 6.50 eV to 7.57 eV, ε₁ is negative for one polarisation and positive for another, and that is the widest of several such stretches. But to count as hyperbolic it has to be larger in size than ε₂ in both, and no such range is 0.05 eV wide. Within that stretch it comes nearest at 7.24 eV, where ε is 0.72 + 6.9i across c and −0.72 + 5.5i along c."]}, "run_times": {"this_property": ["r²SCAN single point with independent-particle optics (34 atoms, 200 k-points, 475 bands, k·p interpolation between the k-points, spin-polarised): 9.2 min on 16 vCPUs (AMD EPYC)."]}}